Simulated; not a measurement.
{"formula": "Ce3AlC", "space_group": "Pm-3m", "property": "phonon-limited electrical resistivity", "method": {"name": "An attempt at harmonic phonons and their coupling to each spin's electrons by linear response in PBEsol, without spin–orbit coupling, and then at the Boltzmann equation with the spins held as they came out, whose result our own script scales to the converged plasma energies", "program": "dft"}, "notes": ["Magnons and disorder of the spins are left out. They add to the resistivity and mix the two spins' currents, the more so the nearer the ordering temperature is, which isn't calculated here. PBEsol treats the f electrons of Ce as ordinary band electrons, which is wrong where they are nearly localised. Spin–orbit coupling, which mixes the spins, is left out too, and may matter with Ce.", "These numbers are for spins that are held in order, which can itself make directions differ. If the real crystal orders only below 300 K, or not at all, then at 300 K its current isn't polarised, and any disordered moments may scatter more than the phonons do.", "It's in PBEsol since we don't run r²SCAN's linear response on magnets.", "The remaining notes are on the crystal's structure and ground state.", "r²SCAN leaves the 4f electron of trivalent Ce at the Fermi level, which can make an insulator a metal. A partly filled 4f shell has several states in r²SCAN, and a calculation can end in one that is up to 0.1 eV per atom above the lowest.", "r²SCAN can give a metal moments that are too large, or that the real one lacks, and can choose the wrong order."], "caution": "Some of these results are doubtful; see the notes after them.", "structure": {"cell": {"a": 4.986}, "sites": [["Ce", "3c", 0, 0.5, 0.5], ["Al", "1a", 0, 0, 0], ["C", "1b", 0.5, 0.5, 0.5]], "relaxed_in": "r²SCAN", "starting_structure": "a calculated one from the Materials Project"}, "values": {"resistivity_300K_microohm_cm": null}, "ground_state": {"method": "r²SCAN", "program": "dft", "energy_above_hull_meV_per_atom": 0, "magnetic_order": "ferromagnetic"}, "notes_on_the_results": {"notes": ["No value is given. PBEsol loses or turns 54% of its moments, so the response would be of another state than the ground state's. Either state may be the real one.", "The run's numbers follow all the same. They may be far off.", "The DFT code relaxed the crystal again in PBEsol, starting from the ground state's magnetic order, where its volume is 7.6% smaller. The moments within its atoms' spheres are 56% below the ground state's, and its net moment is 1.24 μB per formula unit, against the ground state's 2.43. Linear response gave its harmonic phonons and their coupling to each spin's electrons, on a mesh that stands for a supercell 15 Å wide.", "With the spins held as they came out, the Boltzmann equation gives a perfect crystal 58.3 μΩ cm from phonons at 300 K. The mean free path, weighted by the current, is 3.01 nm.", "Carriers, in PBEsol: those of the majority spin have a plasma energy of 1.64 eV and 2.32 states per eV per atom, with λ = 0.42 and λ_tr = 0.48. Those of the minority have a plasma energy of 2.22 eV and 0.50 states per eV per atom, with λ = 0.36 and λ_tr = 0.37. λ_tr counts each collision by how much it turns the current.", "By Ziman's formula, each spin's conductivity goes as its plasma energy squared over λ_tr. If only phonons scatter, and no collision flips a spin, the current's spin polarisation is then −41%.", "By Drude's formula, the resistivity is scaled from the plasma energies on the Fermi surface's mesh to the converged ones. On half as many points along each axis of that mesh, it differs by 6%. For any spin that carries much of the current, the full mesh's density of states is within 3% of the converged one. The phonons' own mesh wasn't refined. The phonons were calculated directly at none of the wavevectors that would double the primitive cell, so an instability there could be missed."], "on_the_method": {"known_error": "It leaves out magnons and disorder of the spins, and in our tests it gave 0.24 to 0.79 times the measured resistivities of seven magnets that are ordered at 300 K, and Fe's current a polarisation of 21%, against 77% measured in a film (arXiv:2412.20531), but no crystal in those tests has f electrons among its bands. Those runs had passed the checks that this one failed."}}, "run_times": {"this_property": ["PBEsol single point, 2 runs (5 atoms, spin-polarised): 13 s (5×5×5 k-mesh) and 21 s (686 k-points) on 4 vCPUs (Intel Xeon).", "PBEsol relaxation (5 atoms, 500 k-points, spin-polarised, 5 steps): 37 s on 4 vCPUs (Intel Xeon).", "PBEsol DFPT electron–phonon coupling with its ground state and Boltzmann resistivity (5 atoms, 9×9×9 k-mesh, 3×3×3 q-mesh, 20×20×20 fine k- and q-mesh, spin-polarised): 11 min on 60 vCPUs (Intel Xeon).", "Together these used 11 vCPU-hours."]}}